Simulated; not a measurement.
{"formula": "CaCuZnGe2", "space_group": "I-4m2", "property": "plasma frequency and Fermi velocity", "method": {"name": "r²SCAN", "program": "The DFT code and BoltzTraP2 26.3.1", "known_error": "In our tests on 28 metals, its plasma frequencies missed the measured ones by 13% in the median and were mostly too high, most of all in the magnets Fe and FeSn, at 1.7 and 2.6 times the measured."}, "notes": ["BoltzTraP2 interpolated the bands from 210 irreducible k-points. The sums over the Fermi surface are at 300 K, without spin–orbit coupling. The plasma frequency is Drude's, unscreened. All electrons are taken to have one mean free path λ, which isn't calculated. Correlations that make electrons heavier are left out."], "values": {"plasma_frequency_eV": 4.89, "rms_fermi_velocity_1e5_m_per_s": 9.35, "resistivity_times_mean_free_path_1e-16_ohm_m2": 19.6, "lowest_plasma_frequency_eV": 4.21, "highest_plasma_frequency_eV": 5.2, "resistivity_times_mean_free_path_along_best_axis_1e-16_ohm_m2": 17.9, "resistivity_times_mean_free_path_along_worst_axis_1e-16_ohm_m2": 24.2}, "structure": {"cell": {"a": 4.133, "c": 10.55}, "sites": [["Ca", "2a", 0, 0, 0], ["Cu", "2c", 0, 0.5, 0.25], ["Zn", "2d", 0, 0.5, 0.75], ["Ge", "4e", 0, 0, 0.3831]], "relaxed_in": "r²SCAN", "starting_structure": "a calculated one from the Alexandria database"}, "ground_state": {"method": "r²SCAN", "program": "dft", "energy_above_hull_meV_per_atom": 0, "magnetic_order": "none"}, "notes_on_the_results": {"notes": ["The plasma frequency is 5.20 eV in the ab plane and 4.21 along c, with a root mean square of 4.89. On their own k-mesh, these sums have 0.19 states per eV and atom at the Fermi level.", "The resistivity times λ is 17.9 × 10⁻¹⁶ Ω m² in the ab plane and 24.2 along c, with a harmonic mean of 19.6."]}, "run_times": {"this_property": ["r²SCAN single point with band energies, 3 runs (5 atoms, 512 k-points): from 16 s (bands at 89 k-points) to 26 s (bands at 320 k-points) on 4 vCPUs (AMD EPYC), summing to 66 s.", "BoltzTraP2, band interpolation and Boltzmann transport, 2 runs (5 atoms, 2 bands): 6 s (89 irreducible k-points) and 6 s (210 irreducible k-points) on 4 vCPUs (AMD EPYC).", "Together these used 5.2 vCPU-minutes."]}}